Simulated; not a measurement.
{"formula": "Ca2BiZnO5", "space_group": "Cmc2_1", "property": "refractive index and optical absorption", "method": {"name": "r²SCAN by independent particles, moved to HSE06's gap, without excitons, local fields, phonons or spin–orbit coupling", "program": "dft", "known_error": "We have no test on magnets, and in our tests on 54 other crystals with direct gaps over 1.2 eV, it missed the refractive index measured below the gap by 3% on average."}, "notes": ["The onsets share the error of HSE06's gap. We have no test on such magnets, and in our tests on 44 magnetic insulators of 3d metals HSE06 missed the measured gap by 0.7 eV on average.", "The remaining notes are on the crystal's structure and ground state.", "The gap of an oxide of Zn, Cd, In or tetravalent Sn in r²SCAN is often half the real one.", "r²SCAN can choose the wrong magnetic order, or give one to a crystal that really has none."], "caution": "Some of these results are doubtful; see the notes after them.", "values": {"refractive_index_at_long_wavelengths": 2.54, "electronic_permittivity": 6.45, "refractive_index_at_589_nm": 2.24, "refractive_index_at_589_nm_by_polarisation": {"along a": 2.12, "along b": 2.46, "along c": 2.14}, "birefringence_at_long_wavelengths": 0.106, "birefringence_at_589_nm": 0.341, "abbe_number": null, "onset_of_direct_absorption_at_1_per_μm_eV": 1.27, "onset_above_band_gap_eV": 0.35, "onset_of_direct_absorption_at_10_per_μm_eV": 1.28, "direct_absorption_at_589_nm_per_μm": 0.25, "efficiency_of_an_ideal_solar_cell_0.5_μm_thick_by_direct_absorption_percent": 16.8}, "structure": {"cell": {"a": 3.333, "b": 13.504, "c": 11.01}, "sites": [["Ca", "4a", 0, 0.1179, 0], ["Ca", "4a", 0, 0.1185, 0.4881], ["Bi", "4a", 0, 0.2397, 0.7281], ["Zn", "4a", 0, 0.4921, 0.2563], ["O", "4a", 0, 0.0771, 0.7059], ["O", "4a", 0, 0.2687, 0.3737], ["O", "4a", 0, 0.2795, 0.0887], ["O", "4a", 0, 0.3896, 0.6536], ["O", "4a", 0, 0.4911, 0.9326]], "relaxed_in": "r²SCAN", "starting_structure": "a calculated one from the Alexandria database"}, "ground_state": {"method": "r²SCAN", "program": "dft", "energy_above_hull_meV_per_atom": 106, "magnetic_order": "antiferromagnetic"}, "notes_on_the_results": {"notes": ["Every transition is moved up by 0.71 eV, which makes the least direct gap 1.27 eV, as in HSE06. The band gap in HSE06 is 0.93 eV, and without phonons nothing is absorbed between the two.", "The transition across r²SCAN's least direct gap is weak: its Kane energy 2|p|²/m is 0.43 eV, as a mean over polarisations (0.00 along a, 0.46 along b and 0.83 along c). Several states lie at each end, and the Kane energy is summed over those at one end. No transition at that point up to 3.0 eV higher has a mean Kane energy of 1 eV. But absorption is strong just above that gap, so the transition across the least direct gap doesn't describe the edge.", "The polarisations' onsets lie close together: their spread, from where one reaches 1 per μm to where all do, is 0.01 eV.", "Up to 8 eV, the mean ε₂, smoothed by 0.1 eV, has peaks of 12 at 1.4 eV and 2.6 at 2.9 eV.", "Light of 589 nm lies above the direct gap, so the index there is the real part of a complex one, which we haven't tested and which can change fast with the wavelength. The mean index rises by 0.4259 from 656 to 486 nm, for an Abbe number of 3.0, which doesn't count, since the crystal absorbs at or near those wavelengths.", "Sunlight (AM1.5G) offers 51.8 mA/cm² above the band gap of 0.93 eV, of which a film 500 nm thick on a mirror, with no reflection at its front, absorbs 29.3 by direct transitions. With only the radiative loss of a perfect absorber with that gap, a film's efficiency would be 16.8%. With so indirect a gap a real film also absorbs with a phonon's help, as silicon does, and could be far more efficient. That is as uncertain as the absorption near the edge.", "The shift exceeds the gap that it corrects, so the strength of the absorption near the edge is uncertain. Where that absorption is strong, the index is uncertain too, even at long wavelengths. In a magnet one shift for all transitions is crude, and those within an ion's own shell, which colour many such crystals, are missing. If p, d or f levels of Bi form a band edge, spin–orbit coupling mixes them, which can brighten a weak or forbidden transition, though not one that parity forbids.", "The remaining notes are on the crystal's structure and ground state.", "The ground state's band edges weren't searched for again with spin–orbit coupling, so its gap with that may be too wide.", "By the formula's charges, its Bi has a partly filled s shell, so in the real crystal those ions may split into two valences, and have no moments. In our tests the lowest forms of BaBiO₃, SrBiO₃ and BiO₂ had two Bi sites and no moments."]}, "run_times": {"this_property": ["HSE06 single point with band energies (36 atoms, 24 k-points, bands at 7 k-points, spin-polarised): 99 s on 32 vCPUs (AMD EPYC).", "r²SCAN single point with independent-particle optics (36 atoms, 216 k-points, 108-point k-mesh for the optics, 301 bands, k·p interpolation between the k-points, spin-polarised): 4.4 min on 16 vCPUs (AMD EPYC).", "r²SCAN single point with independent-particle optics (36 atoms, 216 k-points, 1 k-point for the optics, 86 empty bands, spin-polarised): 4.7 min on 16 vCPUs (AMD EPYC).", "Together these used 3.3 vCPU-hours."]}}